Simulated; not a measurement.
{"formula": "Ti2Ni4Ga3", "space_group": "C2/m", "property": "relaxed structure and formation energy", "method": {"name": "r²SCAN", "program": "dft", "known_error": "On alloys and other crystals with few anions or none in our tests, it missed measured formation enthalpies by 0.05 eV per atom and volumes by 1.5% on average. Its competing phases and elements may have used any of our builds. Put on one zero, their energies agreed within 0.13 meV per atom in nine of ten, but about one magnetic run in fifty ended in another state."}, "notes": ["A learned potential took the relaxation's first steps, and DFT finished it. No distortion of lower symmetry was looked for, except any that an order of spins or orbitals brings, so the crystal may be unstable against one.", "The hull is built from a list of measured and predicted phases of these elements, in the same method. Most of those were relaxed by a learned potential and then loosely by DFT, which in a few left the potential's cell as it was.", "In our tests the cohesive energies of 22 transition metals missed by 0.4 eV per atom on average, and a compound carries its elements' errors in proportion.", "The states at the Fermi level are averaged over about 0.1 eV.", "A label such as Ni1 counts that element's sites, in the structure's order.", "The formation energy is relative to ω-Ti (lower in r²SCAN than its usual form), ferromagnetic fcc Ni and α-Ga.", "Our list of phases has no other structure of this formula, so none was compared."], "structure": {"cell": {"a": 7.275, "b": 4.185, "c": 7.791, "beta": 98.76}, "sites": [["Ti", "4i", 0.3683, 0, 0.2238], ["Ni", "4i", 0.0477, 0, 0.3299], ["Ni", "4i", 0.3121, 0, 0.9099], ["Ga", "2a", 0, 0, 0], ["Ga", "4i", 0.2713, 0, 0.5961]], "relaxed_in": "r²SCAN", "before_relaxation": {"source": "a calculated one from the Alexandria database", "space_group": "C2/m", "cell": {"a": 7.331, "b": 4.243, "c": 7.828, "beta": 98.4}, "sites": [["Ti", "4i", 0.3649, 0, 0.2252], ["Ni", "4i", 0.0429, 0, 0.3336], ["Ni", "4i", 0.3136, 0, 0.9104], ["Ga", "2a", 0, 0, 0], ["Ga", "4i", 0.2794, 0, 0.5954]]}}, "values": {"formation_energy_eV_per_atom": -0.465, "energy_above_hull_meV_per_atom": 72, "cohesive_energy_eV_per_atom": 4.52, "band_gap_eV": 0.0, "states_at_fermi_level_per_eV_per_atom": 0.6, "unenhanced_sommerfeld_coefficient_mJ_per_K2_per_mol_of_atoms": 1.41, "density_g_per_cm3": 7.64, "volume_Å3_per_atom": 13.02, "magnetic_order": "none", "dimensions_of_bonding": 3, "is_polar": false, "nearest_neighbours_Å": {"Ni–Ga": 2.42, "Ti–Ni": 2.42}, "neighbours": {"Ti": "7 Ni at 2.42 to 2.69 Å and 7 Ga at 2.78 to 3.09 Å", "Ni1": "5 Ga at 2.43 to 2.54 Å, 3 Ti (2 at 2.54 and 1 at 2.59 Å) and 1 Ni at 2.84 Å", "Ni2": "4 Ti (1 at 2.42, 2 at 2.60 and 1 at 2.69 Å), 4 Ga (1 at 2.42, 1 at 2.48 and 2 at 2.54 Å) and 3 Ni (2 at 2.75 and 1 at 2.88 Å)", "Ga1": "8 Ni (2 at 2.48 and 6 at 2.54 Å) and 6 Ti at 2.97 Å", "Ga2": "5 Ni at 2.42 to 2.49 Å, 2 Ga at 2.56 Å and 4 Ti (1 at 2.78, 2 at 2.80 and 1 at 3.09 Å)"}, "lowest_mixture_of_other_formulas": [{"formula": "Ni2TiGa", "space_group": "Fm-3m", "share_of_atoms": 0.593, "formation_energy_eV_per_atom": -0.555, "structure_is_from": "the Materials Project"}, {"formula": "TiNiGa", "space_group": "P-62m", "share_of_atoms": 0.222, "formation_energy_eV_per_atom": -0.58, "structure_is_from": "the Materials Project"}, {"formula": "Ni2Ga3", "space_group": "P-3m1", "share_of_atoms": 0.185, "formation_energy_eV_per_atom": -0.426, "structure_is_from": "the Materials Project"}], "energy_above_that_mixture_meV_per_atom": 72}, "notes_on_the_results": {"notes": ["No lower state came from starting with parallel or opposed spins. The first, coarse run had moments, which died in the relaxation."]}, "run_times": {"relaxation_and_ground_state": ["The learned potential PET-OMat, first guess at the structure, which DFT may not use (9 atoms): 7 s on 4 vCPUs (AMD EPYC).", "r²SCAN single point, 5 runs (9 atoms): from 7 s (288 k-points, light settings) to 23 s (320 k-points, light settings) on 4 vCPUs (AMD EPYC), summing to 83 s.", "r²SCAN single point, 9 runs: from 8 s (9 atoms, 288 k-points, spin-polarised, light settings) to 25 s (18 atoms, 162 k-points, spin-polarised, light settings) on 16 vCPUs, summing to 2.5 min.", "r²SCAN relaxation, 2 runs (9 atoms, 300 k-points, spin-polarised, 6 steps): 24 to 29 s each on 16 vCPUs (Intel Xeon).", "r²SCAN single point with band energies (9 atoms, 384 k-points, bands at 501 k-points): 18 s on 16 vCPUs (Intel Xeon).", "Together these used 65 vCPU-minutes."]}}